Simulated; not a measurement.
{"formula": "C4H3NO3", "space_group": "P2_1/c", "property": "effective masses", "method": {"name": "r²SCAN+rVV10 without spin–orbit coupling or phonons, as the bare bands' conductivity masses, averaged over each edge's carriers at 300 K", "program": "The DFT code and BoltzTraP2 26.3.1"}, "notes": ["A carrier's mass is the harmonic mean over directions.", "The distance to the next band is the least at one k-point, among the states within 0.1 eV of the edge.", "Coordinates of k are in the reciprocal axes of the conventional cell.", "The remaining notes are on the crystal's structure and ground state.", "In a crystal of molecules, the gap in r²SCAN+rVV10 was typically 35 to 45% narrower than by G₀W₀ in our tests."], "values": {"electron_mass_mₑ": 3.4, "electron_masses_by_direction_mₑ": {"at 2° from the normal to the bc plane": 1.9, "along b": 4.7, "at 2° from c": 6.9}, "electron_density_of_states_mass_mₑ": 3.7, "effective_density_of_conduction_states_at_300_K_per_cm3": 1.8e+20, "conduction_bottom_at": "Γ", "distance_to_the_next_conduction_band_eV": 0.0, "hole_mass_mₑ": 3.6, "hole_masses_by_direction_mₑ": {"at 4° from a": 2.0, "at 4° from the normal to the ab plane": 4.7, "along b": 8.3}, "hole_density_of_states_mass_mₑ": 3.8, "effective_density_of_valence_states_at_300_K_per_cm3": 1.8e+20, "valence_top_at": "zone-boundary point k = (0.5, 0, 0)", "distance_to_the_next_valence_band_eV": 0.0}, "structure": {"cell": {"a": 7.416, "b": 5.567, "c": 10.374, "beta": 103.52}, "sites": [["C", "4e", 0.1538, 0.2107, 0.1417], ["C", "4e", 0.2458, 0.0159, 0.4921], ["C", "4e", 0.3348, 0.6288, 0.091], ["C", "4e", 0.3437, 0.5619, 0.2248], ["H", "4e", 0.0894, 0.1708, 0.9416], ["H", "4e", 0.2372, 0.5223, 0.8886], ["H", "4e", 0.4043, 0.7099, 0.5707], ["O", "4e", 0.0725, 0.0338, 0.168], ["O", "4e", 0.2436, 0.1477, 0.7415], ["O", "4e", 0.4234, 0.6586, 0.3264], ["N", "4e", 0.1596, 0.2211, 0.5169]], "relaxed_in": "r²SCAN+rVV10", "starting_structure": "a measured one from the Crystallography Open Database"}, "ground_state": {"method": "r²SCAN+rVV10", "program": "dft", "energy_above_hull_meV_per_atom": 186, "magnetic_order": "none"}, "notes_on_the_results": {"on_the_method": {"known_error": "We have no test on crystals of molecules or on bands as narrow as its electrons' and holes', whose masses depend strongly on the functional, and whose real carriers often hop as small polarons."}}, "run_times": {"this_property": ["r²SCAN+rVV10 single point with band energies, 5 runs (44 atoms, 24 k-points): from 10 s (bands at 39 k-points) to 27 s (bands at 320 k-points) on 16 vCPUs, summing to 86 s.", "BoltzTraP2, band interpolation and Boltzmann transport (44 atoms, 8 bands, 468 irreducible k-points): 3 s on 4 vCPUs (AMD EPYC).", "Together these used 23 vCPU-minutes."]}}